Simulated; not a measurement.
{"material": "amorphous Hf₉₅Al₅ oxynitride with 48% N", "family": "amorphous high-κ oxides", "design": {"base": "Hf", "second": "Al", "second_percent": 5, "third": null, "third_percent": 0, "fourth": null, "fourth_percent": 0, "nitrogen": 48}, "nominal_atomic_percent": {"Al": 1.93, "Hf": 36.64, "N": 29.49, "O": 31.94}, "method": "One cell of this glass, which learned potentials quenched from the melt and DFT then relaxed. One cell's values scatter about the glass's. Springs kept the hot anions from pairing. So fast a quench leaves more disorder than a real glass has, and the composition may really crystallise or unmix. VASP then calculated the cells in r²SCAN+rVV10 at one k-point, without spin. A cell counts as relaxed if no force is over 0.15 eV/Å. A learned potential proposes how the ions follow a strain or a field, and directions in which it slides are pinned. That can leave one cell's modulus a fifth too high. The moduli are Voigt's averages, an upper bound. Neighbours are counted within 1.32 times the cation's usual distance to its three nearest anions, and their means are over the cations. The mean bond length averages each kind of bond's median. The formation energy is from the elements' crystals and molecules, whose runs had their own cutoff and k-meshes, with no correction. The electrons' responses are plain r²SCAN's. The spectrum is of independent electrons on a finer mesh, with the empty bands raised by HSE06's shift. Tauc's line is fitted where α is 30,000 to 200,000 per cm, and no gap is given where it ends well below the cells' lowest transitions. The index is at 633 nm, from ε∞ in a finite field, with that spectrum's dispersion.", "check_against_measurements": {"summary": "Against measurements on dense films and bulk glasses of oxides and oxynitrides, this method's mean error, and its root-mean-square error in a change, were: density 1% low and 5% (45 cases); Young's modulus 18% low and 21% (29 cases); index 1% high and 3% (34 cases); dielectric constant κ 3% low and 37% (76 cases); Tauc gap 13% low and 23% (31 cases, and 1 with no value). Over amorphous materials of all sorts, they were 1% high and 2% for 50 bond lengths, and 1% high and 13% for 53 coordination numbers. No formation energy or thermal conductivity was compared.", "properties": {"density": {"bar": "met", "least_change_taken_as_resolved": "12%"}, "Young's modulus": {"bar": "missed, with an error in a change of 21% (23% among films), against a bar of 11% and 64% for predicting no change", "least_change_taken_as_resolved": "26%"}, "refractive index": {"bar": "missed, with an error in a change of 4.1% among films, against a bar of 3.5% and 19% for predicting no change", "least_change_taken_as_resolved": "7%"}, "dielectric constant κ": {"bar": "missed, with an error in a change of 37% (45% among films), against a bar of 15% and 90% for predicting no change", "least_change_taken_as_resolved": "57%"}, "Tauc gap": {"bar": "missed, with an error in a change of 23%, against a bar of 9% and 39% for predicting no change", "least_change_taken_as_resolved": "26%"}, "mean bond length": {"bar": "missed, with an error in a change of 2.7% among films, against a bar of 2% and 22% for predicting no change", "least_change_taken_as_resolved": "4%"}, "mean coordination number": {"bar": "missed, with an error in a change of 13% (15% among films), against a bar of 10% and 69% for predicting no change", "least_change_taken_as_resolved": "17%"}}}, "atoms_in_the_cell": {"Al": 2, "Hf": 37, "N": 30, "O": 32}, "density_g_per_cm3": 9.864, "youngs_modulus_gpa": 174.776, "mean_coordination": 5.897, "mean_bond_length_angstrom": 2.117, "formation_energy_ev_per_atom": -2.678, "bulk_modulus_gpa": 165.44, "shear_modulus_gpa": 66.007, "failures": [], "structure_from_the_learned_potential": {"cubic_cell_side_angstrom": 10.87, "positions_angstrom": {"Al": [[10.446, 0.592, 4.507], [1.008, 5.559, 7.221]], "Hf": [[6.792, 5.71, 6.222], [8.53, 8.867, 4.664], [6.886, 10.434, 10.494], [4.982, 10.716, 6.257], [9.59, 8.438, 1.572], [2.469, 4.227, 10.795], [4.002, 7.566, 2.983], [9.886, 5.646, 5.154], [9.97, 10.837, 9.75], [7.652, 3.097, 0.105], [8.174, 0.233, 6.878], [0.982, 7.081, 10.152], [2.62, 1.804, 8.864], [3.808, 9.648, 8.971], [1.012, 7.941, 4.371], [9.969, 3.012, 7.142], [4.968, 2.88, 5.285], [7.222, 5.993, 3.232], [8.111, 2.938, 4.088], [3.901, 5.043, 8.164], [8.602, 5.626, 9.166], [8.579, 0.639, 1.936], [2.171, 9.545, 0.905], [1.877, 4.928, 3.556], [1.114, 1.666, 1.453], [9.816, 8.219, 7.708], [4.112, 7.483, 5.98], [10.19, 5.086, 1.79], [1.926, 2.635, 5.643], [1.268, 10.502, 6.792], [6.603, 8.128, 8.309], [4.73, 4.279, 2.454], [5.93, 2.684, 8.409], [5.26, 7.072, 0.111], [4.516, 1.482, 0.674], [2.88, 10.591, 3.833], [6.029, 10.527, 3.429]], "N": [[0.067, 7.032, 6.318], [4.94, 8.935, 7.277], [0.537, 8.248, 0.817], [4.04, 3.222, 9.383], [7.476, 3.801, 9.0], [10.4, 0.784, 2.684], [8.015, 9.747, 8.409], [0.204, 6.142, 3.487], [0.184, 9.773, 8.367], [0.638, 4.215, 5.758], [3.486, 0.363, 10.181], [1.424, 2.578, 10.408], [9.786, 10.135, 5.789], [6.024, 0.188, 1.446], [5.591, 8.965, 9.966], [8.202, 6.869, 4.778], [6.284, 3.959, 3.998], [10.042, 7.141, 9.375], [4.633, 0.954, 4.499], [3.176, 0.163, 7.452], [8.041, 6.837, 7.475], [1.376, 0.765, 4.928], [2.785, 0.542, 1.958], [2.161, 8.887, 2.927], [5.606, 6.245, 1.969], [3.349, 3.602, 4.237], [4.578, 9.173, 4.194], [6.284, 1.374, 6.84], [8.736, 9.857, 0.378], [5.51, 6.567, 4.805]], "O": [[6.202, 1.442, 9.994], [6.957, 9.936, 5.501], [6.966, 6.709, 9.939], [8.995, 4.633, 0.182], [1.856, 5.227, 8.859], [8.35, 2.699, 2.061], [0.884, 5.442, 0.479], [0.693, 3.601, 2.413], [3.091, 5.538, 2.086], [9.289, 1.39, 8.166], [5.302, 6.472, 7.584], [8.471, 4.202, 5.942], [2.802, 6.092, 6.823], [3.406, 2.922, 6.912], [7.811, 9.447, 2.889], [2.733, 6.721, 4.396], [8.916, 4.676, 3.405], [10.217, 8.762, 3.489], [3.933, 8.314, 1.107], [8.741, 1.415, 10.809], [0.921, 1.907, 7.402], [8.684, 6.685, 1.836], [4.016, 5.83, 10.09], [5.845, 3.283, 1.063], [2.173, 9.005, 5.762], [9.488, 1.905, 5.386], [2.468, 8.445, 9.752], [3.372, 3.091, 1.401], [7.533, 1.03, 3.771], [0.635, 0.07, 0.198], [10.233, 4.749, 8.041], [5.548, 4.133, 6.899]]}}, "structure_relaxed_by_dft": {"cubic_cell_side_angstrom": 10.851, "positions_angstrom": {"Al": [[10.429, 0.575, 4.509], [1.004, 5.548, 7.207]], "Hf": [[6.744, 5.689, 6.198], [8.508, 8.851, 4.626], [6.869, 10.415, 10.453], [4.975, 10.69, 6.222], [9.571, 8.422, 1.549], [2.47, 4.274, 10.82], [3.996, 7.553, 2.982], [9.844, 5.645, 5.184], [9.959, 10.814, 9.732], [7.649, 3.075, 0.108], [8.17, 0.237, 6.85], [0.961, 7.079, 10.112], [2.607, 1.812, 8.864], [3.798, 9.618, 8.942], [1.001, 7.933, 4.363], [9.929, 3.003, 7.144], [4.948, 2.897, 5.295], [7.222, 5.975, 3.205], [8.098, 2.931, 4.099], [3.885, 5.013, 8.143], [8.578, 5.607, 9.159], [8.578, 0.649, 1.924], [2.187, 9.528, 0.882], [1.853, 4.927, 3.594], [1.125, 1.678, 1.451], [9.792, 8.221, 7.684], [4.075, 7.466, 5.968], [10.156, 5.048, 1.79], [1.924, 2.633, 5.656], [1.27, 10.482, 6.783], [6.588, 8.1, 8.27], [4.718, 4.269, 2.455], [5.938, 2.672, 8.395], [5.245, 7.046, 0.105], [4.49, 1.493, 0.667], [2.873, 10.603, 3.797], [6.017, 10.516, 3.4]], "N": [[0.083, 7.038, 6.31], [4.938, 8.911, 7.249], [0.55, 8.239, 0.823], [4.045, 3.204, 9.422], [7.522, 3.761, 8.953], [10.394, 0.767, 2.684], [8.025, 9.722, 8.39], [0.175, 6.136, 3.505], [0.221, 9.728, 8.371], [0.635, 4.205, 5.72], [3.49, 0.344, 10.153], [1.429, 2.605, 10.4], [9.794, 10.078, 5.786], [6.011, 0.196, 1.421], [5.587, 8.941, 9.919], [8.161, 6.866, 4.765], [6.268, 3.958, 4.022], [9.986, 7.149, 9.371], [4.625, 0.968, 4.477], [3.182, 0.185, 7.419], [8.034, 6.814, 7.422], [1.373, 0.76, 4.916], [2.805, 0.558, 1.925], [2.18, 8.879, 2.916], [5.586, 6.226, 1.964], [3.327, 3.582, 4.251], [4.577, 9.168, 4.204], [6.276, 1.363, 6.825], [8.715, 9.858, 0.37], [5.473, 6.555, 4.782]], "O": [[6.226, 1.459, 9.982], [6.973, 9.935, 5.481], [6.942, 6.678, 9.896], [8.952, 4.638, 0.181], [1.849, 5.258, 8.863], [8.363, 2.727, 2.062], [0.847, 5.461, 0.485], [0.685, 3.598, 2.404], [3.072, 5.515, 2.096], [9.287, 1.364, 8.162], [5.272, 6.452, 7.559], [8.437, 4.165, 5.947], [2.784, 6.038, 6.79], [3.376, 2.986, 6.962], [7.781, 9.429, 2.855], [2.705, 6.715, 4.38], [8.902, 4.667, 3.433], [10.197, 8.736, 3.463], [3.961, 8.317, 1.105], [8.777, 1.43, 10.797], [0.909, 1.894, 7.399], [8.673, 6.66, 1.83], [4.011, 5.78, 10.093], [5.846, 3.271, 1.09], [2.186, 8.974, 5.775], [9.454, 1.875, 5.401], [2.489, 8.409, 9.761], [3.352, 3.089, 1.43], [7.524, 1.032, 3.74], [0.647, 0.094, 0.194], [10.238, 4.758, 7.996], [5.54, 4.115, 6.91]]}}, "run_times": ["melt and quench on the learned potential PET-MAD-S 1.6 (with VASP's single points, to correct its pressure), 6 runs (96 to 104 atoms): 6,501 to 12,705 s each on 4 vCPUs (AMD EPYC).", "r²SCAN+rVV10 relaxation in VASP, 6 runs (96 to 104 atoms): 348 to 1,387 s each on 16 vCPUs (AMD EPYC, Intel Xeon).", "r²SCAN response to a field in VASP, 4 runs (96 to 101 atoms): 888 to 7,275 s each on 16 vCPUs (AMD EPYC, Intel Xeon).", "r²SCAN+rVV10 force constants in VASP, 4 runs (96 to 101 atoms): 873 to 3,834 s each on 16 vCPUs (AMD EPYC).", "r²SCAN+rVV10 elastic constants in VASP, 6 runs (96 to 104 atoms): 841 to 2,433 s each on 16 vCPUs (AMD EPYC, Intel Xeon).", "HSE06 levels in VASP, 4 runs (96 to 101 atoms): 178 to 362 s each on 16 vCPUs (AMD EPYC, Intel Xeon).", "r²SCAN optical spectrum in VASP, 4 runs (96 to 101 atoms): 485 to 1,380 s each on 16 vCPUs (AMD EPYC, Intel Xeon)."]}